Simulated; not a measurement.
{"formula": "Nd(IO3)3", "space_group": "P2_1/c", "property": "point defect", "of": {"defect": "Zr on Nd's site"}, "method": {"name": "HSE06 supercell at one k-point, with the atoms held where r²SCAN left them after a search in PBEsol, and corrected for its size", "program": "VASP 6.6.1, with our DFT code for the band gap and the permittivities, and pydefect 0.10.1 for the correction"}, "notes": ["Charges from +1 to −1 were calculated, in a supercell of 104 atoms whose images lie 10.7 Å apart. There, at one mean-value k-point, away from Γ, VASP relaxed twelve defect structures with PBEsol, and then, with r²SCAN, the best at each charge that the defect held. A relaxation stops, often at its first step in the second functional, once it is predicted to gain under 4 meV more in the first or 8 meV in the second, and that gain is counted. One that runs out of steps may have up to 50 meV left. The size correction (after Kumagai and Oba) uses a static permittivity of 8.8 to 15.2 by axis.", "Where Zr has a partly filled d or f shell, its levels are less sure, since its structures and spins come from semilocal functionals, and a hybrid too can misplace such a shell.", "Each charge's spin was chosen at a k-point that splits degenerate levels, and in PBEsol unless another came close there, so a higher one may be the true one. Only the nearest neighbours are listed, so longer bonds may be left out.", "The remaining notes are on the crystal's structure and ground state.", "Nd is calculated as trivalent, with its 4f electrons held in the core, so their moment and levels are left out. Its PAW file is pslibrary's, regenerated with an added f projector that was set by agreement with VASP.", "The gap in r²SCAN is usually too narrow, but the 4f levels that are left out, above all Pr's and Tb's, can really lie inside a wide gap, and make the real one narrower still.", "The ground state's values with spin–orbit coupling are our DFT code's without it, plus the changes that VASP finds in r²SCAN, since our DFT code can't add it with our PAW files that hold 4f electrons in the core."], "caution": "Some of these results are doubtful; see the notes after them.", "structure": {"cell": {"a": 8.866, "b": 5.947, "c": 16.839, "beta": 114.56}, "sites": [["Nd", "4e", 0.1396, 0.2313, 0.0996], ["I", "4e", 0.0703, 0.1863, 0.3507], ["I", "4e", 0.3591, 0.6393, 0.5225], ["I", "4e", 0.4168, 0.5916, 0.801], ["O", "4e", 0.0609, 0.0528, 0.703], ["O", "4e", 0.0931, 0.0894, 0.458], ["O", "4e", 0.0952, 0.609, 0.67], ["O", "4e", 0.1349, 0.5975, 0.4911], ["O", "4e", 0.3338, 0.5892, 0.8829], ["O", "4e", 0.3428, 0.1834, 0.2548], ["O", "4e", 0.3595, 0.0859, 0.9471], ["O", "4e", 0.3702, 0.5003, 0.1329], ["O", "4e", 0.4028, 0.0304, 0.1194]], "relaxed_in": "r²SCAN", "starting_structure": "a calculated one from the Materials Project"}, "values": {"host_band_gap_eV": 4.91, "stable_charges": [1, -1], "transition_levels": [{"charges": "+1/-1", "above_valence_band_eV": 3.2, "below_conduction_band_eV": 1.71}]}, "ground_state": {"method": "r²SCAN", "program": "our DFT code", "energy_above_hull_meV_per_atom": 0, "magnetic_order_without_4f_moments": "none"}, "notes_on_the_results": {"notes": ["VASP then ran HSE06 on three of the defect's structures and on the perfect cell, with the atoms held. Those are the states that were stable in r²SCAN or might become so, with any other spin that lay lowest in PBEsol but that neither of the two could hold, and the hybrid hasn't tested any other charge. The valence-band top is the perfect cell's highest level, moved by r²SCAN's step from its k-point to the true top, and the gap of 4.9 eV is HSE06's by our DFT code. These values leave out spin–orbit coupling, which narrows the ground state's gap by 0.09 eV. The 4f electrons of Nd are held in the core, so any band edge, level or trapping that they would bring is left out.", "As the Fermi level rises through the gap, the defect's charge goes from +1 to −1. (+1/−1) lies 3.20 eV above the valence-band top and 1.71 eV below the conduction-band bottom. It takes more than one electron at once (negative U), and there the charge 0 lies 0.43 eV higher.", "Counting from the valence-band top, the study from r²SCAN's energies, in the same gap, has (+1/−1) at 3.18 eV.", "At a charge of +1, it has 8 O at 2.18 to 2.36 Å, where Nd had 9 O at 2.41 to 2.84 Å (of which 1 O is now 3.57 Å away), and lies 0.4 Å off the site. At a charge of −1, it has 7 O at 1.92 to 2.37 Å, where Nd had 9 O at 2.41 to 2.84 Å (of which 2 O are now 2.74 to 3.59 Å away), and lies 0.5 Å off the site, and one O atom has moved 1.2 Å off its site.", "HSE06 often makes so wide a gap too narrow, by a few tenths of an eV or, in the widest, by over 2 eV, so levels may lie further from one edge or both than is given, and one just inside the true gap may be missed."], "on_the_method": {"known_error": "Twenty donors' levels were 0.13 eV from measured ones on average, but the eight deeper than 0.1 eV were 0.3 off and the worst 1.2."}}, "run_times": {"this_property": ["Our DFT code, r²SCAN single point (52 atoms, 12 k-points): 10 s on 16 vCPUs (AMD EPYC).", "Our DFT code, HSE06 single point with band energies (52 atoms, 8 k-points, bands at 2 k-points): 5.0 min on 32 vCPUs (Intel Xeon).", "Our DFT code, r²SCAN single point with band energies (52 atoms, 30 k-points, bands at 4 k-points): 18 s on 16 vCPUs (Intel Xeon).", "Our DFT code, r²SCAN DFPT Γ-point phonons, permittivity and Born charges with their ground state (52 atoms, 12 k-points, 48-point k-mesh for the field's response in a reduced basis): 86 min on 16 vCPUs (AMD EPYC).", "pydefect, finite-size charge corrections, 13 runs: 2 to 4 s each on 4 vCPUs (AMD EPYC), summing to 35 s.", "Its runs, timed or not, include those on the perfect crystal, and the semilocal search for the defect's structures."]}}